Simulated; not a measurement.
{"formula": "LiAlSe2", "space_group": "Pna2_1", "property": "lattice thermal conductivity", "of": {"temperature_K": 300}, "method": {"name": "the phonons' Boltzmann equation with three-phonon, four-phonon and isotope scattering, and wave-like tunnelling between branches, on forces from r²SCAN", "program": "The DFT code, phono3py 4.13 and FourPhonon 1.3, with our own scripts for the force constants", "known_error": "In our test of r²SCAN near 300 K on 44 crystals that are bonded in three dimensions, it lay typically 13% above single crystals' measured values and 50% above polycrystals', and one in ten was off by a factor of 2."}, "notes": ["The conductivity is a mean over directions, for the perfect lattice as it is at 0 K, whether or not that survives to this temperature.", "The force constants were fitted to the forces in 86 randomly displaced supercells, with Born charges found by perturbation theory with r²SCAN.", "The strongest bonds set the cubic forces' share, which says little of a loosely held atom.", "The carriers' medians are weighted by the heat that each mode carries, and that of the free path needn't be the product of the other two. These medians follow whichever modes still carry the heat, so more scattering can raise them.", "Branches are counted from the lowest at each wavevector.", "The phonons' mesh has 441 wavevectors, and a listed mode's share of the heat is that of all its equivalent wavevectors together. The modes nearest Γ also stand for the longer waves that the mesh misses, so their shares, and those of the lowest frequencies, depend on the mesh.", "Tunnelling between branches is in the conductivity, and is left out of the shares of the heat and of the medians.", "The grains' walls are taken to scatter every phonon. The values by axis within one grain include tunnelling.", "An element's sites are numbered in the order in which the structure lists them.", "Wavevectors q are in the reciprocal axes of the conventional cell.", "The remaining notes are on the crystal's structure and ground state.", "The gap in r²SCAN is typically 20 to 30% too narrow, by our tests."], "values": {"conductivity_W_per_m_K": 9.1, "conductivity_by_axis_W_per_m_K": {"a": 8.9, "b": 8.5, "c": 9.8}, "isotopically_pure_conductivity_W_per_m_K": 9.5, "conductivity_in_100_nm_grains_W_per_m_K": 4.1, "conductivity_by_axis_within_one_100_nm_grain_W_per_m_K": {"a": 4.3, "b": 3.6, "c": 4.4}, "frequency_below_which_heat_is_carried_in_100_nm_grains_cm-1": {"50%": 54, "90%": 116}, "percent_of_heat_by_the_lowest_three_branches_in_100_nm_grains": 55, "lattice_thermal_diffusivity_mm2_per_s": 5.8, "isochoric_heat_capacity_MJ_per_m3_K": 1.58, "heat_carriers": {"median_free_path_nm": 160, "median_speed_km_per_s": 2.2, "median_lifetime_ps": 62, "percent_of_heat_capacity_that_carries_half_the_heat": 0.84}, "frequency_below_which_heat_is_carried_cm-1": {"50%": 38, "90%": 96}, "percent_of_heat_by_frequency_cm-1": {"0 to 20": 13, "20 to 40": 41, "40 to 60": 25, "60 to 80": 6, "80 to 100": 6, "100 to 120": 5, "over 120": 4}, "percent_of_heat_by_branch": {"1": 28, "2": 31, "3": 19, "4": 3, "5": 1, "6": 1, "7 to 48": 17}, "modes_that_carry_the_most_heat": [{"branch": 2, "at": "q = (1/7, 1/7, 1/9)", "equivalent_wavevectors": 8, "frequency_cm-1": 27, "speed_km_per_s": 2.6, "lifetime_ps": 130, "percent_of_heat": 2.8}, {"branch": 3, "at": "q = (0, 0, 1/9)", "equivalent_wavevectors": 2, "frequency_cm-1": 28, "speed_km_per_s": 4.8, "lifetime_ps": 130, "percent_of_heat": 2.6}, {"branch": 2, "at": "q = (1/7, 0, 1/9)", "equivalent_wavevectors": 4, "frequency_cm-1": 24, "speed_km_per_s": 2.8, "lifetime_ps": 160, "percent_of_heat": 2.2}, {"branch": 2, "at": "q = (0, 1/7, 0)", "equivalent_wavevectors": 2, "frequency_cm-1": 15, "speed_km_per_s": 2.5, "lifetime_ps": 360, "percent_of_heat": 2.2}, {"branch": 3, "at": "q = (1/7, 1/7, 1/9)", "equivalent_wavevectors": 8, "frequency_cm-1": 46, "speed_km_per_s": 4.0, "lifetime_ps": 42, "percent_of_heat": 2.1}, {"branch": 1, "at": "q = (0, 1/7, 0)", "equivalent_wavevectors": 2, "frequency_cm-1": 14, "speed_km_per_s": 2.5, "lifetime_ps": 350, "percent_of_heat": 2.0}, {"branch": 2, "at": "q = (0, 0, 1/9)", "equivalent_wavevectors": 2, "frequency_cm-1": 13, "speed_km_per_s": 2.3, "lifetime_ps": 410, "percent_of_heat": 2.0}, {"branch": 1, "at": "q = (1/7, 0, 1/9)", "equivalent_wavevectors": 4, "frequency_cm-1": 22, "speed_km_per_s": 2.4, "lifetime_ps": 180, "percent_of_heat": 2.0}], "heat_capacity_weighted_anharmonic_linewidth_percent_of_frequency": 1.3, "cubic_forces_at_classical_thermal_displacements_percent_of_harmonic": 20, "four_phonon_percent_of_heat_carrying_phonons_scattering": 12, "tunnelling_percent_of_conductivity": 1}, "structure": {"cell": {"a": 6.855, "b": 8.284, "c": 6.563}, "sites": [["Li", "4a", 0.0865, 0.1221, 0], ["Al", "4a", 0.0733, 0.626, 0.0037], ["Se", "4a", 0.0644, 0.616, 0.3692], ["Se", "4a", 0.0943, 0.1369, 0.39]], "relaxed_in": "r²SCAN", "starting_structure": "a measured one from the Crystallography Open Database"}, "ground_state": {"method": "r²SCAN", "program": "dft", "energy_above_hull_meV_per_atom": 0, "magnetic_order": "none"}, "notes_on_the_results": {"notes": ["The conductivity would be 14% higher without four-phonon scattering, and unchanged in the relaxation-time approximation.", "Our own correction for the longest sound waves, which phono3py's mesh samples poorly, gives 14% of the conductivity.", "By the fitted force constants, the lowest optical mode at Γ is 60 cm⁻¹, with 87% of its kinetic energy on Se (55% on Se2 and 33% on Se1); and the lowest mode of the waves that double the cell, at q = (0, 0, 1/2), is 47 cm⁻¹, moving the atoms mostly along a, with 85% of its kinetic energy on Se (46% on Se1 and 39% on Se2) and 12% on Al. A mode can be low because its atoms are heavy, so these shares needn't show which atom is held most loosely.", "A separate calculation of its harmonic spectrum, by frozen waves, found no imaginary mode at its own wavevectors."]}, "run_times": {"this_property": ["Drawing of randomly displaced supercells: 2 s on 4 vCPUs (AMD EPYC).", "r²SCAN single point, 90 runs: from 8 s (48 atoms, 6 k-points) to 40 s (80 atoms, 12 k-points) on 16 vCPUs, summing to 28 min.", "r²SCAN DFPT permittivity and Born charges with their ground state (16 atoms, 36 k-points, further k-points of its own for the field's response): 33 s on 16 vCPUs (AMD EPYC).", "phono3py and FourPhonon, phonon Boltzmann transport with three-phonon scattering and randomly sampled four-phonon processes, after a fit of force constants to given forces (16 atoms, 441 three-phonon q-points): 2.7 min on 16 vCPUs (Intel Xeon).", "Together these used 8.4 vCPU-hours."]}}